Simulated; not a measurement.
{"formula": "Ge2Se3S", "space_group": "Cm", "property": "refractive index and optical absorption", "method": {"name": "r²SCAN+rVV10 by independent particles, moved to HSE06's gap, without excitons, local fields, phonons or spin–orbit coupling", "program": "dft", "known_error": "In our tests on 54 crystals with direct gaps over 1.2 eV, it missed the refractive index measured below the gap by 3% on average, while Abbe numbers were about a quarter too high, and absorption near the edge was often only half the measured."}, "notes": ["Local fields would lower the index and the absorption most for light polarised perpendicular to its chains.", "The onsets share the error of HSE06's gap. In our tests on 150 semiconductors to which it gave 1 to 4 eV, HSE06 missed the measured gap by 0.3 eV on average, and was up to about 1 eV too narrow in ionic ones.", "Coordinates of k are in the reciprocal axes of the conventional cell.", "The remaining notes are on the crystal's structure and ground state.", "The gap in r²SCAN+rVV10 is typically 20 to 30% too narrow, by our tests."], "structure": {"cell": {"a": 10.996, "b": 6.062, "c": 6.195, "beta": 124.56}, "sites": [["Ge", "4b", 0, 0.2476, 0], ["Se", "2a", 0.1345, 0, 0.355], ["Se", "2a", 0.3658, 0, 0.081], ["Se", "2a", 0.6286, 0, 0.9065], ["S", "2a", 0.8752, 0, 0.6771]], "relaxed_in": "r²SCAN+rVV10", "starting_structure": "a calculated one from the Open Quantum Materials Database"}, "values": {"refractive_index_at_long_wavelengths": 2.39, "electronic_permittivity": 5.72, "refractive_index_at_589_nm": 2.55, "refractive_index_at_589_nm_by_polarisation": {"at 48° from c": 2.37, "at 13° from a": 2.49, "along b": 2.76}, "birefringence_at_long_wavelengths": 0.346, "birefringence_at_589_nm": 0.387, "abbe_number": null, "onset_of_direct_absorption_at_1_per_μm_eV": 2.8, "onset_above_band_gap_eV": 0.71, "onset_of_direct_absorption_at_10_per_μm_eV": 3.29, "direct_absorption_at_589_nm_per_μm": 0, "efficiency_of_an_ideal_solar_cell_0.5_μm_thick_by_direct_absorption_percent": 6.1}, "ground_state": {"method": "r²SCAN+rVV10", "program": "dft", "energy_above_hull_meV_per_atom": 43, "magnetic_order": "none"}, "notes_on_the_results": {"notes": ["Every transition is moved up by 0.73 eV, which makes the least direct gap 2.21 eV, as in HSE06. The band gap in HSE06 is 2.08 eV, and without phonons nothing is absorbed between the two.", "The transition across r²SCAN+rVV10's least direct gap, at the zone-boundary point k = (1, 0, 0), is forbidden or nearly so: its Kane energy 2|p|²/m is under 0.01 eV. The first transition at that point whose mean Kane energy is 1 eV or more lies 2.41 eV higher.", "Direct absorption that is under 1 per μm, but can still matter in a thick piece, begins at the least direct gap of 2.21 eV.", "Some polarisation reaches 1 per μm at 2.73 eV, and at 2.83 eV all of them do, a spread of 0.09 eV.", "Up to 9 eV, the mean ε₂, smoothed, has peaks of 10 at 5.8 eV and 8.6 at 7.1 eV.", "The mean index rises by 0.1511 from 656 to 486 nm, for an Abbe number of 10.2, which doesn't count, since the crystal absorbs at or near those wavelengths.", "Sunlight (AM1.5G) offers 12.8 mA/cm² above the band gap of 2.08 eV, of which a film 500 nm thick on a mirror, with no reflection at its front, absorbs 3.8. With only the radiative loss of a perfect absorber with that gap, a film's efficiency would be 6.1%."]}, "run_times": {"this_property": ["HSE06 single point with band energies (6 atoms, 108 k-points, bands at 2 k-points): 65 s on 16 vCPUs (AMD EPYC).", "r²SCAN+rVV10 single point with independent-particle optics, 2 runs (6 atoms, 120 k-points): 28 s (1 k-point for the optics, 10 empty bands) and 4.4 min (31 empty bands) on 4 vCPUs (AMD EPYC).", "Together these used 37 vCPU-minutes."]}}